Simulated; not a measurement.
{"subject": "diamond with Te on 3.12% of the C sites (5.5×10²¹ cm⁻³)", "series": ["Dopants on 3.12% of the C sites of diamond (5.5×10²¹ cm⁻³)", "Te in diamond"], "host": {"name": "diamond", "space_group": "Fd-3m", "conventional_vectors_ang": {"a": [3.56, 0.0, 0.0], "b": [0.0, 3.56, 0.0], "c": [0.0, 0.0, 3.56]}, "about": "Its lattice was relaxed beforehand in our DFT code, with r²SCAN.", "conduction_edge_at": "0.73 of the way from Γ to X", "valence_edge_at": "Γ"}, "cell": {"about": "One neutral dopant in a periodic cell with the undoped lattice, so the dopants form an ordered array, all of them substitutional, with no pairs, clusters or compensating defects. It doesn't show whether so much can be dissolved, or how much of it would be active in a real sample. In particular, one neutral dopant can't form a negative DX centre by taking another's electron.", "formula": "C31Te", "nearest_dopants_apart_ang": 6.2, "vectors_ang": [[-3.56, 3.56, 3.56], [3.56, -3.56, 3.56], [3.56, 3.56, -3.56]]}, "structure": {"method": "r²SCAN in VASP 6.6.1 (our patched build), on a k-mesh of 4×4×4, shifted off Γ, with our own optimiser. PBEsol first relaxed 6 starts with no symmetry in a cell of 64 atoms: the dopant on its site, with its neighbours moved out or in, with a bond broken in either of two ways, and shaken. r²SCAN then relaxed the lowest few there, each with the symmetry that it nearly had, and the best once more with no symmetry and a bond stretched. The lowest, and up to three others that might be lower at this concentration, were then relaxed in this cell. A form with less symmetry is taken only if it's lower by about 0.03 eV. In r²SCAN, a dopant whose valence differs from the replaced atom's began with a moment, and unless one is given lost it, or was lower without it. A hybrid's own relaxation, which wasn't run, might trap a carrier that this leaves free.", "known_error": "The search can miss a lower form for a dopant with two or more spare electrons. ", "site": "C site, beside 4 C", "point_group": "3m", "keeps_the_site's_symmetry": false, "dopant's_move_ang": 0.21, "bonds_ang": ["C 1.904", "C 1.904", "C 1.904", "C 1.960"], "the_replaced_atom's_bonds_ang": ["C 1.541", "C 1.541", "C 1.541", "C 1.541"], "atoms_near_the_dopant_ang": ["Te 0.000 0.000 0.000", "C -0.977 -0.977 -1.310", "C 1.310 -0.977 0.977", "C -0.977 1.310 0.977", "C 1.131 1.131 -1.131", "C 0.172 -1.709 1.709", "C -1.709 0.172 1.709", "C -1.709 -1.709 -0.172", "C 1.980 0.090 1.703", "C -1.703 1.980 -0.090", "C 0.090 1.980 1.703", "C 0.090 -1.702 -1.980", "C 1.980 -1.702 -0.090", "C -1.703 0.090 -1.980", "C 0.149 1.924 -1.924", "C 1.924 1.924 -0.149", "C 1.924 0.149 -1.924", "C -0.747 -2.547 0.747", "C -2.547 -0.747 0.747", "C -0.747 -0.747 2.547", "C -2.533 0.970 -0.970", "C 0.970 -2.533 -0.970", "C 0.970 0.970 2.533", "C 2.813 -0.730 -0.971", "C -0.730 0.971 -2.813", "C -0.730 2.813 -0.971", "C 2.813 0.971 0.730", "C 0.971 -0.730 -2.813", "C 0.971 2.813 0.730"], "other_forms": [{"energy_over_it_eV": 0.13, "site": "C site, beside 4 C", "point_group": "3m", "keeps_the_site's_symmetry": false, "dopant's_move_ang": 0.09, "bonds_ang": ["C 1.910", "C 1.910", "C 1.910", "C 1.956"]}, {"energy_over_it_eV": 0.18, "site": "C site, beside 4 C", "point_group": "-43m", "keeps_the_site's_symmetry": true, "dopant's_move_ang": 0.0, "bonds_ang": ["C 1.920", "C 1.920", "C 1.920", "C 1.920"], "moment_bohr_magnetons": 0.9}], "notes": ["Another site or form lies close, and the other methods might prefer it."]}, "lattice_strain": {"method": "r²SCAN in VASP 6.6.1 (our patched build): the doped cell's stress, less the undoped cell's and corrected for the plane waves' cutoff and the forces left on its atoms, over the host's stiffness. This is the strain that would free the cell, to first order, averaged over the dopant's orientations. It includes the free carriers' own effect. The bands below are at the undoped lattice, and the gap's further change is the undoped host's under this strain, in r²SCAN.", "known_error": "Against measured lattices, for 17 dopants in Si, Ge, diamond, GaAs, GaSb and two oxides, the median error in the strain over the dopants' density was 0.25 Å³, or 9%, with every sign right, which passed our check. In those oxides, Nb's in SrTiO₃ was 1% too large, and Sn's in In₂O₃ 37% too small. It has no layered host.", "mean_linear_strain_percent": 3.598, "linear_strain_over_the_dopants'_density_ang3": 6.49, "gap's_further_change_eV": -0.248}, "bands": {"method": "Each method is a self-consistent run in VASP 6.6.1 (our patched build) on the structure above, with a Gaussian smearing of 0.08 eV and no spin–orbit coupling. Our own script unfolds its orbitals by projecting them on the host's Bloch states. A doped cell's band edge is where most of the weight of the host's edge state has gone, so the dopant's own states may lie in the gap beyond it. Where the dopant splits degenerate states, an edge or valley is the mean of those that fold onto one k-point of the cell. Changes are from the same cell with no dopant, and an edge's own shift is against the mean potential at the cores of the host's atoms beyond the dopant's neighbours. A share on an atom is that of the weight within all the atoms' spheres. Carriers count as free where over half of their orbital (or 35%, if that gives a whole number of them) lies on the host's few states nearest the edge, or nearly all on its nearest dozen, and the edge itself holds some. Two filled orbitals that share one such state evenly count as one. The plane waves reach 430 eV, with the PAW files C_GW and Te_GW. Levels are from the doped cell's valence edge, and their ranges are over the k-points that were run. The dopant's own are the states with over a quarter of their weight on it, within the energies that were looked at. For these levels, an edge that isn't well defined is taken as the undoped cell's, aligned by the potential at the cores, or, in a cell with no free carriers or partly filled band, as its lowest empty level, if that is higher.", "known_error": "Which of a dopant's carriers are bound, and its own levels, weren't checked against measurements, and one dopant in a cell can't be a mixture of charge states. Mo on 6.25% of In₂O₃'s In sites has no free electrons here in HSE06, though measured Mo-doped films have 2 to 5×10²⁰ cm⁻³. In our tests on F in ZnO and Al in Si, a cutoff of 620 eV with finer grids moved the meta-GGAs' change of gap, Fermi level and mass by at most 1%. For Al in 54 atoms of Si, a finer k-mesh moved HSE06's by 3%, 1% and under 1%. The array's shape matters. For 147 dopants in two shapes of cell, scaled to one concentration, r²SCAN's change of gap differed by a median of 0.012 eV (28% of it), and for one in ten by over 0.04 eV, or more than its own size.", "HSE06, a screened hybrid": {"k_mesh": "3×3×3, through Γ", "spin": "It was run without spin.", "outcome": "It gives no free carriers.", "undoped_gap_eV": 5.296, "conduction_edge": {"note": "It isn't well defined, since the dopant spreads its weight over levels that lie well apart.", "split_between": [{"shift_eV": -1.217, "weight_percent": 54}, {"shift_eV": 0.008, "weight_percent": 34}]}, "valence_edge": {"shift_eV": 0.143, "weight_kept_percent": 83, "on_the_dopant_percent": 11.0, "split_between": [{"shift_eV": 0.103, "weight_percent": 55}, {"shift_eV": 0.221, "weight_percent": 28}]}, "gap_between_the_cell's_filled_and_empty_bands_at_the_k_points_run_eV": 0.318, "impurity_bands_in_the_gap": [{"range_at_its_few_k_points_eV": [3.25, 4.24], "on_the_dopant_percent": 37, "on_its_neighbours_percent": 33, "can_hold_electrons": 2}], "energies_looked_at_eV": [0.0, 8.7], "notes": ["Its k-mesh is too coarse to give a wide band's mean level or filling, and may part one such band into several entries."]}, "r²SCAN, a meta-GGA": {"k_mesh": "6×6×6, shifted off Γ", "spin": "It was run without spin.", "outcome": "The dopant mixes so strongly with the host's conduction band that its electrons are neither clearly free nor clearly bound, so they are given no number, Fermi level or mass.", "undoped_gap_eV": 4.331, "conduction_edge": {"note": "It isn't well defined, since the dopant spreads its weight over levels that lie well apart.", "split_between": [{"shift_eV": -0.838, "weight_percent": 69}, {"shift_eV": 0.192, "weight_percent": 20}]}, "valence_edge": {"shift_eV": 0.117, "weight_kept_percent": 83, "on_the_dopant_percent": 11.0, "split_between": [{"shift_eV": 0.082, "weight_percent": 55}, {"shift_eV": 0.185, "weight_percent": 28}]}, "gap_between_the_cell's_filled_and_empty_bands_at_the_k_points_run_eV": -0.207, "impurity_bands_in_the_gap": [{"mean_eV": 3.59, "range_eV": [2.88, 3.91], "filled_percent": 97, "on_the_dopant_percent": 35, "on_its_neighbours_percent": 32, "can_hold_electrons": 2}], "dopant's_own_levels": [{"shell": "p", "lies": "in the conduction band", "mean_eV": 5.09, "range_eV": [4.8, 5.59], "filled_percent": 0, "on_the_dopant_percent": 32}], "energies_looked_at_eV": [0.0, 7.7], "notes": ["The cell's own gap is negative, as its filled and empty bands overlap."]}, "TASK, a meta-GGA made for band gaps": {"k_mesh": "6×6×6, shifted off Γ", "spin": "It was run without spin.", "outcome": "The dopant mixes so strongly with the host's conduction band that its electrons are neither clearly free nor clearly bound, so they are given no number, Fermi level or mass.", "undoped_gap_eV": 4.302, "conduction_edge": {"note": "It isn't well defined, since the dopant spreads its weight over levels that lie well apart.", "split_between": [{"shift_eV": -0.857, "weight_percent": 69}, {"shift_eV": 0.251, "weight_percent": 21}]}, "valence_edge": {"shift_eV": 0.125, "weight_kept_percent": 84, "on_the_dopant_percent": 10.0, "split_between": [{"shift_eV": 0.092, "weight_percent": 56}, {"shift_eV": 0.192, "weight_percent": 28}]}, "gap_between_the_cell's_filled_and_empty_bands_at_the_k_points_run_eV": -0.197, "impurity_bands_in_the_gap": [{"mean_eV": 3.55, "range_eV": [2.77, 3.9], "filled_percent": 97, "on_the_dopant_percent": 34, "on_its_neighbours_percent": 32, "can_hold_electrons": 2}], "dopant's_own_levels": [{"shell": "p", "lies": "in the conduction band", "mean_eV": 5.04, "range_eV": [4.27, 5.7], "filled_percent": 0, "on_the_dopant_percent": 31}], "energies_looked_at_eV": [0.0, 7.7], "notes": ["The cell's own gap is negative, as its filled and empty bands overlap."]}, "LAK, a meta-GGA made for gaps and bonding": {"k_mesh": "6×6×6, shifted off Γ", "spin": "It was run without spin.", "outcome": "The dopant mixes so strongly with the host's conduction band that its electrons are neither clearly free nor clearly bound, so they are given no number, Fermi level or mass.", "undoped_gap_eV": 4.751, "conduction_edge": {"note": "It isn't well defined, since the dopant spreads its weight over levels that lie well apart.", "split_between": [{"shift_eV": -0.92, "weight_percent": 64}, {"shift_eV": 0.139, "weight_percent": 25}]}, "valence_edge": {"shift_eV": 0.177, "weight_kept_percent": 83, "on_the_dopant_percent": 11.0, "split_between": [{"shift_eV": 0.148, "weight_percent": 55}, {"shift_eV": 0.234, "weight_percent": 28}]}, "gap_between_the_cell's_filled_and_empty_bands_at_the_k_points_run_eV": -0.062, "impurity_bands_in_the_gap": [{"mean_eV": 3.84, "range_eV": [3.15, 4.14], "filled_percent": 99, "on_the_dopant_percent": 36, "on_its_neighbours_percent": 32, "can_hold_electrons": 2}], "dopant's_own_levels": [{"shell": "p", "lies": "in the gap", "mean_eV": 3.92, "range_eV": [3.64, 4.14], "filled_percent": 98, "on_the_dopant_percent": 36}, {"shell": "p", "lies": "in the conduction band", "mean_eV": 5.41, "range_eV": [5.16, 5.86], "filled_percent": 0, "on_the_dopant_percent": 33}], "energies_looked_at_eV": [0.0, 8.1], "notes": ["The cell's own gap is negative, as its filled and empty bands overlap."]}}, "run_times": ["PBEsol relaxation of a doped cell in VASP, 6 runs (64 atoms): 110 to 358 s each on 8 vCPUs (AMD EPYC).", "r²SCAN relaxation of a doped cell in VASP, 2 runs (64 atoms): 542 to 1,093 s each on 16 vCPUs (AMD EPYC).", "r²SCAN relaxation of a doped cell in VASP, 5 runs (32 to 64 atoms): 298 to 544 s each on 8 vCPUs (AMD EPYC, Intel Xeon).", "r²SCAN relaxation of a doped cell in VASP (64 atoms): 795 s on 32 vCPUs (AMD EPYC).", "r²SCAN bands of the doped cell in VASP (32 atoms): 193 s on 8 vCPUs (AMD EPYC).", "r²SCAN stress of the doped cell in VASP (32 atoms): 242 s on 8 vCPUs (AMD EPYC).", "r²SCAN stress of the undoped cell in VASP (32 atoms): 133 s on 8 vCPUs (AMD EPYC).", "r²SCAN bands of the undoped cell in VASP (32 atoms): 148 s on 16 vCPUs (AMD EPYC).", "r²SCAN bands of the undoped cell with carriers in a uniform background in VASP (32 atoms): 148 s on 8 vCPUs (AMD EPYC).", "TASK bands of the doped cell in VASP (32 atoms): 262 s on 8 vCPUs (AMD EPYC).", "TASK bands of the undoped cell in VASP (32 atoms): 151 s on 16 vCPUs (AMD EPYC).", "TASK bands of the undoped cell with carriers in a uniform background in VASP (32 atoms): 164 s on 8 vCPUs (AMD EPYC).", "LAK bands of the doped cell in VASP (32 atoms): 285 s on 8 vCPUs (AMD EPYC).", "LAK bands of the undoped cell in VASP (32 atoms): 89 s on 16 vCPUs (AMD EPYC).", "LAK bands of the undoped cell with carriers in a uniform background in VASP (32 atoms): 126 s on 8 vCPUs (AMD EPYC).", "HSE06 bands of the doped cell in VASP (32 atoms): 626 s on 16 vCPUs (Intel Xeon).", "HSE06 bands of the undoped cell in VASP (32 atoms): 360 s on 16 vCPUs (AMD EPYC)."]}